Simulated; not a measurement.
{"series": "The ions of HfFₙCl2, in the gas", "what_changes": "the number of F ligands, n", "about": "These values are gathered from the members' own records, and the series may have further members that aren't given here. A pair of members is compared in the methods that have both. The methods disagree on it if two put it in opposite orders, each by more than any stated margin, and it's otherwise too close to tell if one is within that margin. Signs are counted likewise. A percentage is null where the mean size is within the margin. Agreement between methods doesn't show that they're right.", "quantities": [{"quantity": "the vertical ionisation energy, in eV", "methods_and_checks": ["Single points in PySCF, in a triple-zeta basis with diffuse functions (quadruple zeta for CCSD(T)), on ωB97X-D3(BJ) structures, with a shared spin–orbit shift and, unless the value is vertical, zero-point energy. A member may never have been made. The check that follows covers only the members that are marked as within it. On 24 measured vertical ionisation energies of transition metals' compounds (d⁰ and d¹⁰ halides and oxides, metallocenes and two carbonyls), ωB97M-V is off by a mean of 0.22 eV (2.3%), which passes the limit of 5% that was set beforehand, as do its trends."], "members": [{"member": "HfCl2", "note": "In the reference determinant of CCSD(T), HfCl2 is a mixture of spins (⟨S²⟩ is 0.51, against 0.00 for a pure singlet), which makes CCSD(T) and B2GP-PLYP-D3(BJ) less sure.", "ωB97M-V": 8.28, "PBE0-D3(BJ)": 8.09, "r²SCAN-D4": 8.15, "B2GP-PLYP-D3(BJ)": 8.03, "CCSD(T)": 8.15}, {"member": "HfFCl2", "ωB97M-V": 8.14, "PBE0-D3(BJ)": 8.19, "r²SCAN-D4": 8.23, "B2GP-PLYP-D3(BJ)": 8.13, "CCSD(T)": 8.12}, {"member": "HfF2Cl2", "ωB97M-V": 12.3, "PBE0-D3(BJ)": 11.93, "r²SCAN-D4": 11.73, "B2GP-PLYP-D3(BJ)": 12.2, "CCSD(T)": 12.37}], "agreement": {"margin": 0.05, "all methods": {"on_each_member's_sign": {"agree": 3, "disagree": 0}, "on_each_pair's_order": {"agree": 2, "disagree": 1}}, "PBE0-D3(BJ) against ωB97M-V": {"on_each_member's_sign": {"agree": 3, "disagree": 0}, "on_each_pair's_order": {"agree": 2, "disagree": 1}, "mean_difference": -0.17, "mean_absolute_difference_as_percent_of_the_mean_size": 2.1, "mean_absolute_difference_in_changes_between_members_as_percent_of_their_mean_size": 10.1}, "r²SCAN-D4 against ωB97M-V": {"on_each_member's_sign": {"agree": 3, "disagree": 0}, "on_each_pair's_order": {"agree": 2, "disagree": 1}, "mean_difference": -0.203, "mean_absolute_difference_as_percent_of_the_mean_size": 2.8, "mean_absolute_difference_in_changes_between_members_as_percent_of_their_mean_size": 15.9}, "B2GP-PLYP-D3(BJ) against ωB97M-V": {"on_each_member's_sign": {"agree": 3, "disagree": 0}, "on_each_pair's_order": {"agree": 2, "disagree": 1}, "mean_difference": -0.12, "mean_absolute_difference_as_percent_of_the_mean_size": 1.3, "mean_absolute_difference_in_changes_between_members_as_percent_of_their_mean_size": 5.8}, "CCSD(T) against ωB97M-V": {"on_each_member's_sign": {"agree": 3, "disagree": 0}, "on_each_pair's_order": {"agree": 2, "disagree": 0, "too_close_to_tell": 1}, "mean_difference": -0.0267, "mean_absolute_difference_as_percent_of_the_mean_size": 0.8, "mean_absolute_difference_in_changes_between_members_as_percent_of_their_mean_size": 4.8}}}, {"quantity": "the adiabatic ionisation energy, in eV", "methods_and_checks": ["Single points in PySCF, in a triple-zeta basis with diffuse functions (quadruple zeta for CCSD(T)), on ωB97X-D3(BJ) structures, with a shared spin–orbit shift and, unless the value is vertical, zero-point energy. A member may never have been made. Each ion has the lowest form that any start reached. Other isomers weren't searched for, and may lie lower. The check that follows covers only the members that are marked as within it. On 23 measured adiabatic ionisation energies of transition metals' compounds (small oxides, carbonyls, Cp compounds and three monofluorides), ωB97M-V is off by a mean of 0.22 eV (2.9%), which passes the limit of 5% that was set beforehand, as do its trends."], "members": [{"member": "HfCl2", "note": "In the reference determinant of CCSD(T), HfCl2 is a mixture of spins (⟨S²⟩ is 0.51, against 0.00 for a pure singlet), which makes CCSD(T) and B2GP-PLYP-D3(BJ) less sure.", "ωB97M-V": 7.66, "PBE0-D3(BJ)": 7.4, "r²SCAN-D4": 7.34, "B2GP-PLYP-D3(BJ)": 7.46, "CCSD(T)": 7.61}, {"member": "HfFCl2", "ωB97M-V": 7.86, "PBE0-D3(BJ)": 7.86, "r²SCAN-D4": 7.87, "B2GP-PLYP-D3(BJ)": 7.86, "CCSD(T)": 7.89}, {"member": "HfF2Cl2", "ωB97M-V": 11.57, "PBE0-D3(BJ)": 11.4, "r²SCAN-D4": 11.38, "B2GP-PLYP-D3(BJ)": 11.58, "CCSD(T)": 11.68}], "agreement": {"margin": 0.05, "all methods": {"on_each_member's_sign": {"agree": 3, "disagree": 0}, "on_each_pair's_order": {"agree": 3, "disagree": 0}}, "PBE0-D3(BJ) against ωB97M-V": {"on_each_member's_sign": {"agree": 3, "disagree": 0}, "on_each_pair's_order": {"agree": 3, "disagree": 0}, "mean_difference": -0.143, "mean_absolute_difference_as_percent_of_the_mean_size": 1.6, "mean_absolute_difference_in_changes_between_members_as_percent_of_their_mean_size": 6.6}, "r²SCAN-D4 against ωB97M-V": {"on_each_member's_sign": {"agree": 3, "disagree": 0}, "on_each_pair's_order": {"agree": 3, "disagree": 0}, "mean_difference": -0.167, "mean_absolute_difference_as_percent_of_the_mean_size": 1.9, "mean_absolute_difference_in_changes_between_members_as_percent_of_their_mean_size": 8.4}, "B2GP-PLYP-D3(BJ) against ωB97M-V": {"on_each_member's_sign": {"agree": 3, "disagree": 0}, "on_each_pair's_order": {"agree": 3, "disagree": 0}, "mean_difference": -0.0633, "mean_absolute_difference_as_percent_of_the_mean_size": 0.8, "mean_absolute_difference_in_changes_between_members_as_percent_of_their_mean_size": 5.4}, "CCSD(T) against ωB97M-V": {"on_each_member's_sign": {"agree": 3, "disagree": 0}, "on_each_pair's_order": {"agree": 3, "disagree": 0}, "mean_difference": 0.03, "mean_absolute_difference_as_percent_of_the_mean_size": 0.7, "mean_absolute_difference_in_changes_between_members_as_percent_of_their_mean_size": 4.1}}}, {"quantity": "the adiabatic electron affinity, in eV", "methods_and_checks": ["Single points in PySCF, in a triple-zeta basis with diffuse functions (quadruple zeta for CCSD(T)), on ωB97X-D3(BJ) structures, with a shared spin–orbit shift and, unless the value is vertical, zero-point energy. A member may never have been made. Each ion has the lowest form that any start reached. Other isomers weren't searched for, and may lie lower. The check that follows covers only the members that are marked as within it. On 36 measured adiabatic electron affinities of transition metals' compounds (mostly oxides and carbonyls, with only two halides), ωB97M-V is off by a mean of 0.20 eV (9.8%), which passes the limit of 12% that was set beforehand, as do its trends."], "members": [{"member": "HfCl2", "note": "In the reference determinant of CCSD(T), HfCl2 is a mixture of spins (⟨S²⟩ is 0.51, against 0.00 for a pure singlet), which makes CCSD(T) and B2GP-PLYP-D3(BJ) less sure.", "ωB97M-V": 1.25, "PBE0-D3(BJ)": 1.28, "r²SCAN-D4": 1.24, "B2GP-PLYP-D3(BJ)": 1.35, "CCSD(T)": 1.35}, {"member": "HfFCl2", "ωB97M-V": 1.34, "PBE0-D3(BJ)": 1.2, "r²SCAN-D4": 1.09, "B2GP-PLYP-D3(BJ)": 1.32, "CCSD(T)": 1.43}, {"member": "HfF2Cl2", "ωB97M-V": 0.83, "PBE0-D3(BJ)": 0.82, "r²SCAN-D4": 0.83, "B2GP-PLYP-D3(BJ)": 0.79, "CCSD(T)": 0.83}], "agreement": {"margin": 0.05, "all methods": {"on_each_member's_sign": {"agree": 3, "disagree": 0}, "on_each_pair's_order": {"agree": 2, "disagree": 1}}, "PBE0-D3(BJ) against ωB97M-V": {"on_each_member's_sign": {"agree": 3, "disagree": 0}, "on_each_pair's_order": {"agree": 2, "disagree": 1}, "mean_difference": -0.04, "mean_absolute_difference_as_percent_of_the_mean_size": 5.3, "mean_absolute_difference_in_changes_between_members_as_percent_of_their_mean_size": 33.3}, "r²SCAN-D4 against ωB97M-V": {"on_each_member's_sign": {"agree": 3, "disagree": 0}, "on_each_pair's_order": {"agree": 2, "disagree": 1}, "mean_difference": -0.0867, "mean_absolute_difference_as_percent_of_the_mean_size": 7.6, "mean_absolute_difference_in_changes_between_members_as_percent_of_their_mean_size": 49.0}, "B2GP-PLYP-D3(BJ) against ωB97M-V": {"on_each_member's_sign": {"agree": 3, "disagree": 0}, "on_each_pair's_order": {"agree": 2, "disagree": 0, "too_close_to_tell": 1}, "mean_difference": 0.0133, "mean_absolute_difference_as_percent_of_the_mean_size": 4.7, "mean_absolute_difference_in_changes_between_members_as_percent_of_their_mean_size": 27.5}, "CCSD(T) against ωB97M-V": {"on_each_member's_sign": {"agree": 3, "disagree": 0}, "on_each_pair's_order": {"agree": 3, "disagree": 0}, "mean_difference": 0.0633, "mean_absolute_difference_as_percent_of_the_mean_size": 5.6, "mean_absolute_difference_in_changes_between_members_as_percent_of_their_mean_size": 19.6}}}, {"quantity": "the peak of the total cross section for ionisation by electrons, in Å²", "methods_and_checks": ["The binary-encounter-Bethe (BEB) model, on PySCF's Hartree–Fock orbitals with its threshold moved to DFT's ionisation energy, or on G₀W₀'s levels from ωB97X-D3(BJ). Both have core potentials beyond Ne. On 1 measured peak cross section of a transition metal's compound, BEB on Hartree–Fock's levels is off by 0.30 Å² (2.0%), but that is too few to judge."], "members": [{"member": "HfCl2", "note": "In the reference determinant of CCSD(T), HfCl2 is a mixture of spins (⟨S²⟩ is 0.51, against 0.00 for a pure singlet), which makes CCSD(T) and B2GP-PLYP-D3(BJ) less sure.", "BEB on Hartree–Fock's levels": 11.0, "BEB on G₀W₀'s levels": 12.1}, {"member": "HfFCl2", "BEB on Hartree–Fock's levels": 10.7, "BEB on G₀W₀'s levels": 12.0}, {"member": "HfF2Cl2", "BEB on Hartree–Fock's levels": 10.6, "BEB on G₀W₀'s levels": 12.2}], "agreement": {"BEB on G₀W₀'s levels against BEB on Hartree–Fock's levels": {"on_each_member's_sign": {"agree": 3, "disagree": 0}, "on_each_pair's_order": {"agree": 1, "disagree": 2}, "mean_difference": 1.33, "mean_absolute_difference_as_percent_of_the_mean_size": 12.4, "mean_absolute_difference_in_changes_between_members_as_percent_of_their_mean_size": 125.0}}}, {"quantity": "the mean static electronic polarisability, in Å³", "methods_and_checks": ["ωB97M-V without its VV10 term, in PySCF, with all electrons in x2c-TZVPPall and diffuse functions. The polarisability is the electronic part alone, from the dipole in small static fields. The check that follows covers only the members that are marked as within it. On 16 measured polarisabilities (of hydrides, halides, three metallocenes and OsO4), ωB97M-V is off by a mean of 0.31 Å³ (3.6%), which passes the limit of 6% that was set beforehand, as do its trends."], "members": [{"member": "HfCl2", "note": "In the reference determinant of CCSD(T), HfCl2 is a mixture of spins (⟨S²⟩ is 0.51, against 0.00 for a pure singlet), which makes CCSD(T) and B2GP-PLYP-D3(BJ) less sure.", "ωB97M-V": 12.6}, {"member": "HfFCl2", "ωB97M-V": 10.5}, {"member": "HfF2Cl2", "ωB97M-V": 9.46}]}]}